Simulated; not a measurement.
{"formula": "YCu4Co3O12", "space_group": "Im-3", "property": "magnetic ordering temperature, exchange couplings and magnons", "method": {"name": "r²SCAN linear response, with a classical Monte Carlo", "program": "The DFT code and UppASD 6.0.2"}, "notes": ["The spins are turned slightly, with all the electrons free to relax, and the energy is mapped on E = −Σ J e·e over pairs of unit vectors, so a positive J favours parallel spins.", "The magnons are from linear spin-wave theory without anisotropy.", "The response leaves out the U with which the crystal was relaxed.", "The Curie–Weiss temperature is much rougher than an ordering temperature, and can have the wrong sign where couplings compete.", "A coupling's neighbours are the number of such pairs that an atom of its first site has, on average.", "The remaining notes are on the crystal's structure and ground state.", "r²SCAN binds monovalent Cu in oxides too weakly against divalent Cu and the metal, by about 0.1 eV for each Cu atom in our test against measurement. So it makes Cu₂O unstable against CuO and Cu, though the real one is stable.", "r²SCAN+U can choose the wrong magnetic order, or give one to a crystal that really has none."], "caution": "Some of these results are doubtful; see the notes after them.", "values": {"neel_temperature_K": 502, "mean_field_temperature_K": 690, "curie_weiss_temperature_K": -214, "model_keeps_the_order": true, "magnon_bandwidth_meV": 345, "fastest_magnon_speed_km_per_s": 28, "mean_spins_with_what_they_induce_μB": {"Cu": 1.18, "Co": 2.09}, "chief_couplings": [{"pair": "Cu–Co", "distance_Å": 3.14, "neighbours": 6, "spins": "half opposed", "J_meV": 4.1}, {"pair": "Cu–Co", "distance_Å": 6.01, "neighbours": 6, "spins": "half opposed", "J_meV": -0.7}, {"pair": "Cu–Co", "distance_Å": 6.01, "neighbours": 12, "spins": "half opposed", "J_meV": -0.2}, {"pair": "Cu–Cu", "distance_Å": 3.62, "neighbours": 6, "spins": "opposed", "J_meV": -29.2}, {"pair": "Cu–Cu", "distance_Å": 5.12, "neighbours": 3, "spins": "parallel", "J_meV": -2.2}, {"pair": "Cu–Cu", "distance_Å": 5.12, "neighbours": 3, "spins": "parallel", "J_meV": -1.6}, {"pair": "Cu–Cu", "distance_Å": 5.12, "neighbours": 6, "spins": "parallel", "J_meV": -0.8}, {"pair": "Cu–Cu", "distance_Å": 7.24, "neighbours": 6, "spins": "parallel", "J_meV": 3.3}, {"pair": "Co–Co", "distance_Å": 3.62, "neighbours": 4, "spins": "opposed", "J_meV": -7.0}]}, "structure": {"cell": {"a": 7.244}, "sites": [["Y", "2a", 0, 0, 0], ["Cu", "8c", 0.25, 0.25, 0.25], ["Co", "6b", 0, 0.5, 0.5], ["O", "24g", 0, 0.1719, 0.3088]], "relaxed_in": "r²SCAN+U (U = 2.3 eV on Co)", "starting_structure": "a calculated one from the Alexandria database"}, "ground_state": {"method": "r²SCAN+U", "program": "dft", "energy_above_hull_meV_per_atom": 86, "magnetic_order": "antiferromagnetic"}, "notes_on_the_results": {"notes": ["In this calculation it is an insulator, with a gap of 0.47 eV. That is judged on a k-mesh, between whose points so narrow a gap may close.", "All of one atom's couplings add up to: Cu +182, Co +29.8 meV. In such a sum each counts as positive where it favours this order. The model fades them out between 7 and 14 Å, and each sum is of the faded ones, though the chief couplings are given whole. Pairs that the crystal's symmetry relates have different couplings in this order, which no Heisenberg model on a rigid lattice would give. The couplings are therefore averaged for all but the magnons, and then add up to: Cu +178, Co +24.9 meV. In the model, parallel spins lie 103 meV per spin above this order, with the structure held.", "In the model this order is stable against every small turn, so no spiral, canting or other order lies lower.", "The response is on a k-mesh of 90 points, with a smearing of 0.05 eV.", "With the same couplings, quantum spins that all had one S would have mean-field and Curie–Weiss temperatures (S + 1)/S times as large as these classical ones. But the model's moments differ in size, and if the real spins do too, no such factor holds.", "On Cu, r²SCAN's magnons are probably too high, as Sr₂CuO₂Cl₂'s are by nearly half.", "The remaining notes are on the crystal's structure and ground state.", "One compound that might be among its lowest competing phases, Cu₅Co₁₉O₃₂ (structure by analogy, space group R3m, with 56 atoms in its primitive cell), went uncalculated, so the energy above the hull may be too low.", "The crystal has moments on Cu, which has no U, and in our tests on such compounds the gap in r²SCAN+U was typically a third of HSE06's."]}, "run_times": {"this_property": ["r²SCAN single point (40 atoms, 36 k-points, spin-polarised, light settings): 2.2 min on 16 vCPUs (Intel Xeon).", "r²SCAN single point with exchange couplings (40 atoms, 90 k-points, spin-polarised): 12 min on 16 vCPUs (Intel Xeon).", "UppASD, classical Heisenberg Monte Carlo temperature scan with the model's ground state and spin waves (14 spins and 3,238 couplings per cell, supercells of some thousands of spins): 5.3 min on 2 vCPUs (AMD EPYC).", "Together these used 4.0 vCPU-hours."]}}